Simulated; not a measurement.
{"material": "Os(0001) on NaTaO₃(010) (orthorhombic perovskite structure)", "family": "metal films on oxides and halides", "design": {"metal": "Os(0001)", "substrate": "NaTaO3(010)"}, "interface": "Os(0001) on NaTaO₃(010) (orthorhombic perovskite structure)", "metal_structure": "hcp", "model": "A clean film on a clean face, at 0 K. It is strained to a common cell with at least six of its atoms to a layer, and never to a smaller one or a multiple of that, even where the two lattices match, so it usually meets the face at many different sites. The work of adhesion is the work to part them, or twice the metal's surface energy if that is less. The contact angle follows from it by the Young–Dupré equation.", "method": "r²SCAN+rVV10 with PAW at 450 eV, in the DFT code. The learned potential PET-MAD searched for the face's reconstruction and the film's placing, and DFT relaxed the lowest that it found, with the ceramic's lower half held and the film's outer layers rigid. There is no dipole correction. The ceramic's surface energy is that of the lowest reconstruction that PET-MAD found in short searches of the face's smallest cell and of larger ones, by r²SCAN+rVV10, with its own PAW datasets and a smooth cutoff centred on 540 eV. It was relaxed on the slab's top, and the underside's share was taken off, so that the value is for a slab with it on both faces. A longer search might lower it. Each material's crystal, the ceramic's surface energy, the metal's and an insulator's band edges were calculated once beforehand, and aren't among this design's timed runs. The crystals and edges are from the DFT code, and a surface energy whose method isn't given above is from the DFT code.", "check_against_measurements": {"summary": "The work of adhesion was compared with published wetting, mostly read at second hand (Harding 1970, Ogino 1973, Li 1992, Gladkikh 2015, and others). Nearly all is of liquid drops, whose works were divided by 0.78, the median ratio of the liquids' measured tensions to the calculated surface energies. On 46 pairs, changes were 0.73 J/m² off, against 0.84 for predicting none, but changes of substrate alone were no better than predicting none, and Fe, Co and Ni on silica came out about 1 J/m² too low. So the least change is supported only for a change of metal. A single contact angle, fitted to all pairs, does better, at 0.60. Pairs that reacted in the laboratory were left out, though some are allowed here, such as Ti on MgO. The angle was not scored, and the height and the barrier are unchecked. Three pairs that were found later, on Y₂O₃ and BaTiO₃, were missed by 0.4 to 0.6 J/m², and leave those figures nearly as they are. Only 16 of the listed crystals were compared, so the rest are unchecked, as are films of Sb, Bi and compounds.", "properties": {"work of adhesion": {"bar": "missed, with an error in a change of 0.73 J/m² where at most 0.45 was allowed, and 73% of signs right where 80% were needed", "least_change_taken_as_resolved": "0.8 J/m²"}}, "failed": {"a work of adhesion's change between two substrates": "an error in a change of 0.68 J/m², against a bar of 0.45 and 0.60 for predicting no change"}}, "warnings": ["This face is polar, so half of its outermost plane was moved to the slab's other side. A real one may be compensated otherwise.", "There is no Hubbard U, and no spin unless the metal is a magnet, so electrons that pass to the oxide's cations are poorly described."], "caution": "Some of these results are doubtful; see the notes after them.", "work_of_adhesion_J_per_m2": null, "work_to_part_J_per_m2": null, "work_to_part_before_sides_relax_J_per_m2": null, "work_to_part_by_PET_MAD_J_per_m2": null, "given_back_as_sides_relax_J_per_m2": null, "contact_angle_degrees": null, "metal_surface_energy_J_per_m2": 3.64, "ceramic_surface_energy_mean_of_both_faces_J_per_m2": 1.21, "first_layer_above_highest_ceramic_atom_angstrom": 2.23, "first_layer_to_nearest_ceramic_atom": {"Os–Ta": {"least_angstrom": 3.77, "mean_angstrom": 4.31, "film_atoms": 14, "film_atoms_near_the_least": 4, "near_means_within_angstrom": 0.35}, "Os–O": {"least_angstrom": 2.19, "mean_angstrom": 3.09, "film_atoms": 14, "film_atoms_near_the_least": 4, "near_means_within_angstrom": 0.35}, "Os–Na": {"least_angstrom": 2.81, "mean_angstrom": 3.27, "film_atoms": 14, "film_atoms_near_the_least": 4, "near_means_within_angstrom": 0.35}}, "in_the_top_angstrom_of_a_cell_of_the_bare_face": "1 Na and 2 O, for the reconstruction under the film", "area_angstrom2": 89.7, "film_principal_strains": [0.0383, -0.0438], "angle_as_laid_between_film_shortest_in_plane_bond_and_face_shortest_repeat_degrees": 0.0, "k_mesh": [5, 2, 1], "electron_barrier_with_HSE06_edges_eV": null, "ceramic_HSE06_gap_on_its_mesh_eV": 4.28, "barrier_range_over_the_middle_atoms_eV": null, "barrier_definition": "The bulk's HSE06 conduction edge, lined up on the electrostatic potential at the slab's middle atoms, less the slab's r²SCAN+rVV10 Fermi level. The range is the span of those atoms' line-ups. That span is between single sites of a thin, relaxed slab, and isn't the mean's error. In 173 test designs the innermost atoms alone moved the mean by at most about 0.25 eV.", "bulk_HSE06_and_r2SCAN_edges_seconds_on_16_CPUs": 293, "crystals": ["NaTaO₃ is indexed in Pnma, with a = 5.504 Å, b = 7.742 Å, c = 5.435 Å, as DFT relaxed it. It started from the Crystallography Open Database's entry 2310716, which PET-MAD relaxed first."], "structure_relaxed_by_PET_MAD": {"cell_angstrom": [[5.435, 0.0, 0.0], [0.0, 16.511, 0.0], [0.0, 0.0, 35.277]], "elements": ["Ta", "Ta", "Ta", "O", "O", "O", "O", "O", "O", "Na", "Na", "Na", "Na", "Na", "Na", "O", "O", "O", "O", "O", "O", "O", "O", "O", "O", "O", "O", "Ta", "Ta", "Ta", "Ta", "Ta", "Ta", "O", "O", "O", "O", "O", "O", "Na", "Na", "Na", "Na", "Na", "Na", "O", "O", "O", "O", "O", "O", "O", "O", "O", "O", "O", "O", "Ta", "Ta", "Ta", "Ta", "Ta", "Ta", "O", "O", "O", "O", "O", "O", "Na", "Na", "Na", "Na", "Na", "Na", "O", "O", "O", "O", "O", "O", "O", "O", "O", "O", "O", "O", "Ta", "Ta", "Ta", "Ta", "Ta", "Ta", "O", "O", "O", "O", "O", "O", "Na", "Na", "Na", "Na", "Na", "Na", "O", "O", "O", "O", "O", "O", "O", "O", "O", "O", "O", "O", "Ta", "Ta", "Ta", "Os", "Os", "Os", "Os", "Os", "Os", "Os", "Os", "Os", "Os", "Os", "Os", "Os", "Os", "Os", "Os", "Os", "Os", "Os", "Os", "Os", "Os", "Os", "Os", "Os", "Os", "Os", "Os", "Os", "Os", "Os", "Os", "Os", "Os", "Os", "Os", "Os", "Os", "Os", "Os", "Os", "Os", "Os", "Os", "Os", "Os", "Os", "Os", "Os", "Os", "Os", "Os", "Os", "Os", "Os", "Os"], "positions_angstrom": [[1.242, 15.036, 6.962], [1.242, 4.029, 6.962], [1.242, 9.533, 6.962], [2.192, 16.16, 5.887], [2.192, 5.152, 5.887], [2.192, 10.656, 5.887], [0.294, 2.871, 5.948], [0.294, 8.375, 5.948], [0.294, 13.879, 5.948], [3.816, 6.709, 6.636], [3.816, 12.213, 6.636], [3.816, 1.205, 6.636], [3.951, 3.98, 5.5], [3.951, 9.484, 5.5], [3.951, 14.988, 5.5], [5.234, 16.283, 7.498], [5.234, 5.275, 7.498], [5.234, 10.779, 7.498], [2.85, 2.97, 7.484], [2.85, 8.474, 7.484], [2.85, 13.977, 7.484], [1.143, 3.884, 9.1], [1.143, 9.388, 9.1], [1.143, 14.891, 9.1], [1.625, 1.133, 9.268], [1.625, 6.637, 9.268], [1.625, 12.141, 9.268], [0.058, 0.085, 9.435], [0.058, 5.589, 9.435], [0.058, 11.093, 9.435], [2.795, 2.81, 9.454], [2.795, 8.314, 9.454], [2.795, 13.818, 9.454], [4.304, 1.579, 9.598], [4.304, 7.083, 9.598], [4.304, 12.587, 9.598], [3.91, 4.309, 9.819], [3.91, 9.813, 9.819], [3.91, 15.317, 9.819], [2.743, 0.162, 11.366], [2.743, 5.666, 11.366], [2.743, 11.17, 11.366], [5.417, 2.945, 11.358], [5.417, 8.448, 11.358], [5.417, 13.952, 11.358], [0.402, 5.394, 11.372], [0.402, 10.897, 11.372], [0.402, 16.401, 11.372], [2.32, 2.685, 11.369], [2.32, 8.188, 11.369], [2.32, 13.692, 11.369], [3.858, 4.342, 13.015], [3.858, 9.846, 13.015], [3.858, 15.35, 13.015], [4.294, 1.59, 13.015], [4.294, 7.094, 13.015], [4.294, 12.598, 13.015], [2.717, 2.752, 13.304], [2.717, 8.256, 13.304], [2.717, 13.76, 13.304], [0.0, 0.0, 13.304], [0.0, 5.504, 13.304], [0.0, 11.008, 13.304], [1.567, 1.174, 13.634], [1.564, 6.68, 13.638], [1.568, 12.185, 13.636], [1.155, 3.924, 13.597], [1.154, 9.43, 13.613], [1.151, 14.933, 13.61], [2.679, 5.333, 15.248], [2.683, 10.841, 15.241], [2.691, 16.365, 15.251], [-0.001, 2.674, 15.23], [0.003, 8.171, 15.262], [0.004, 13.661, 15.235], [5.046, 0.058, 15.269], [5.045, 5.517, 15.276], [5.04, 11.048, 15.271], [3.116, 2.853, 15.276], [3.125, 8.35, 15.258], [3.125, 13.888, 15.268], [1.191, 3.931, 16.845], [1.225, 9.465, 16.893], [1.152, 14.94, 16.895], [1.618, 1.146, 17.05], [1.611, 6.642, 17.016], [1.609, 12.171, 16.964], [0.004, 16.588, 17.169], [0.004, 5.547, 17.195], [0.008, 11.09, 17.189], [2.675, 2.749, 17.185], [2.67, 8.229, 17.146], [2.665, 13.756, 17.161], [4.351, 1.647, 17.403], [4.348, 7.102, 17.38], [4.327, 12.634, 17.39], [3.876, 4.351, 17.595], [3.955, 9.778, 17.528], [3.808, 15.432, 17.513], [1.191, 14.755, 20.62], [1.355, 4.088, 20.789], [1.505, 9.893, 20.632], [1.065, 1.442, 20.27], [1.613, 6.746, 20.263], [-1.348, 12.362, 20.392], [0.208, 5.163, 19.172], [0.107, 10.822, 19.161], [0.098, 16.273, 19.157], [2.53, 2.986, 19.185], [2.635, 8.378, 19.144], [2.645, 13.91, 19.154], [3.255, 5.27, 20.867], [3.646, 10.22, 21.067], [2.76, 16.623, 20.374], [4.881, 2.948, 20.872], [5.404, 8.13, 20.277], [4.483, 14.49, 21.088], [4.062, 4.115, 19.713], [4.285, 9.318, 19.584], [3.838, 15.441, 19.62], [5.061, 7.665, 23.311], [7.759, 7.672, 23.335], [6.557, 10.0, 23.392], [5.487, 12.364, 23.344], [9.297, 10.037, 23.236], [8.12, 12.385, 23.351], [7.01, 14.739, 23.387], [5.83, 17.074, 23.344], [9.731, 14.698, 23.237], [8.526, 17.073, 23.311], [7.381, 19.416, 23.351], [6.198, 21.845, 23.352], [10.129, 19.436, 23.215], [8.897, 21.805, 23.227], [6.394, 6.885, 25.435], [9.111, 6.852, 25.401], [7.957, 9.228, 25.431], [6.781, 11.59, 25.46], [5.19, 9.217, 25.423], [9.497, 11.578, 25.42], [8.356, 13.949, 25.434], [7.175, 16.32, 25.447], [5.605, 13.945, 25.43], [9.87, 16.283, 25.409], [8.743, 18.665, 25.406], [7.56, 21.029, 25.414], [5.989, 18.669, 25.413], [10.238, 21.001, 25.376], [5.078, 7.657, 27.621], [7.796, 7.657, 27.621], [6.631, 10.016, 27.621], [5.466, 12.374, 27.621], [9.348, 10.016, 27.621], [8.184, 12.374, 27.621], [7.019, 14.733, 27.621], [5.855, 17.092, 27.621], [9.737, 14.733, 27.621], [8.572, 17.092, 27.621], [7.408, 19.451, 27.621], [6.243, 21.809, 27.621], [10.125, 19.451, 27.621], [8.96, 21.809, 27.621], [6.372, 6.87, 29.776], [9.09, 6.87, 29.776], [7.925, 9.229, 29.776], [6.76, 11.588, 29.776], [5.208, 9.229, 29.776], [9.478, 11.588, 29.776], [8.313, 13.947, 29.776], [7.149, 16.305, 29.776], [5.596, 13.947, 29.776], [9.866, 16.305, 29.776], [8.702, 18.664, 29.776], [7.537, 21.023, 29.776], [5.984, 18.664, 29.776], [10.254, 21.023, 29.776]]}, "structure_relaxed_by_DFT": {"cell_angstrom": [[5.435, 0.0, 0.0], [0.0, 16.511, 0.0], [0.0, 0.0, 35.277]], "elements": ["Ta", "Ta", "Ta", "O", "O", "O", "O", "O", "O", "Na", "Na", "Na", "Na", "Na", "Na", "O", "O", "O", "O", "O", "O", "O", "O", "O", "O", "O", "O", "Ta", "Ta", "Ta", "Ta", "Ta", "Ta", "O", "O", "O", "O", "O", "O", "Na", "Na", "Na", "Na", "Na", "Na", "O", "O", "O", "O", "O", "O", "O", "O", "O", "O", "O", "O", "Ta", "Ta", "Ta", "Ta", "Ta", "Ta", "O", "O", "O", "O", "O", "O", "Na", "Na", "Na", "Na", "Na", "Na", "O", "O", "O", "O", "O", "O", "O", "O", "O", "O", "O", "O", "Ta", "Ta", "Ta", "Ta", "Ta", "Ta", "O", "O", "O", "O", "O", "O", "Na", "Na", "Na", "Na", "Na", "Na", "O", "O", "O", "O", "O", "O", "O", "O", "O", "O", "O", "O", "Ta", "Ta", "Ta", "Os", "Os", "Os", "Os", "Os", "Os", "Os", "Os", "Os", "Os", "Os", "Os", "Os", "Os", "Os", "Os", "Os", "Os", "Os", "Os", "Os", "Os", "Os", "Os", "Os", "Os", "Os", "Os", "Os", "Os", "Os", "Os", "Os", "Os", "Os", "Os", "Os", "Os", "Os", "Os", "Os", "Os", "Os", "Os", "Os", "Os", "Os", "Os", "Os", "Os", "Os", "Os", "Os", "Os", "Os", "Os"], "positions_angstrom": [[1.242, 15.036, 6.962], [1.242, 4.029, 6.962], [1.242, 9.533, 6.962], [2.192, 16.16, 5.887], [2.192, 5.152, 5.887], [2.192, 10.656, 5.887], [0.294, 2.871, 5.948], [0.294, 8.375, 5.948], [0.294, 13.879, 5.948], [3.816, 6.709, 6.636], [3.816, 12.213, 6.636], [3.816, 1.205, 6.636], [3.951, 3.98, 5.5], [3.951, 9.484, 5.5], [3.951, 14.988, 5.5], [5.234, 16.283, 7.498], [5.234, 5.275, 7.498], [5.234, 10.779, 7.498], [2.85, 2.97, 7.484], [2.85, 8.474, 7.484], [2.85, 13.977, 7.484], [1.143, 3.884, 9.1], [1.143, 9.388, 9.1], [1.143, 14.891, 9.1], [1.625, 1.133, 9.268], [1.625, 6.637, 9.268], [1.625, 12.141, 9.268], [0.058, 0.085, 9.435], [0.058, 5.589, 9.435], [0.058, 11.093, 9.435], [2.795, 2.81, 9.454], [2.795, 8.314, 9.454], [2.795, 13.818, 9.454], [4.304, 1.579, 9.598], [4.304, 7.083, 9.598], [4.304, 12.587, 9.598], [3.91, 4.309, 9.819], [3.91, 9.813, 9.819], [3.91, 15.317, 9.819], [2.743, 0.162, 11.366], [2.743, 5.666, 11.366], [2.743, 11.17, 11.366], [5.417, 2.945, 11.358], [5.417, 8.448, 11.358], [5.417, 13.952, 11.358], [0.402, 5.394, 11.372], [0.402, 10.897, 11.372], [0.402, 16.401, 11.372], [2.32, 2.685, 11.369], [2.32, 8.188, 11.369], [2.32, 13.692, 11.369], [3.858, 4.342, 13.015], [3.858, 9.846, 13.015], [3.858, 15.35, 13.015], [4.294, 1.59, 13.015], [4.294, 7.094, 13.015], [4.294, 12.598, 13.015], [2.717, 2.752, 13.304], [2.717, 8.256, 13.304], [2.717, 13.76, 13.304], [0.0, 0.0, 13.304], [0.0, 5.504, 13.304], [0.0, 11.008, 13.304], [1.574, 1.162, 13.62], [1.572, 6.671, 13.623], [1.574, 12.175, 13.623], [1.148, 3.913, 13.575], [1.147, 9.421, 13.592], [1.142, 14.921, 13.59], [2.682, 5.323, 15.244], [2.685, 10.828, 15.233], [2.689, 16.354, 15.251], [-0.014, 2.683, 15.226], [-0.012, 8.174, 15.255], [-0.008, 13.661, 15.224], [5.042, 0.049, 15.246], [5.049, 5.511, 15.251], [5.037, 11.043, 15.246], [3.114, 2.862, 15.251], [3.123, 8.363, 15.237], [3.125, 13.891, 15.242], [1.189, 3.929, 16.814], [1.215, 9.459, 16.86], [1.149, 14.933, 16.86], [1.617, 1.142, 17.002], [1.617, 6.638, 16.978], [1.618, 12.162, 16.924], [-0.002, 16.591, 17.163], [0.002, 5.555, 17.192], [0.003, 11.104, 17.181], [2.659, 2.751, 17.176], [2.654, 8.236, 17.138], [2.653, 13.758, 17.146], [4.357, 1.654, 17.36], [4.356, 7.111, 17.326], [4.347, 12.654, 17.341], [3.877, 4.352, 17.554], [3.95, 9.794, 17.495], [3.803, 15.429, 17.472], [1.176, 14.731, 20.6], [1.352, 4.081, 20.774], [1.526, 9.887, 20.604], [1.046, 1.426, 20.295], [1.637, 6.754, 20.296], [-1.357, 12.358, 20.436], [0.209, 5.175, 19.141], [0.12, 10.835, 19.131], [0.09, 16.274, 19.126], [2.527, 2.976, 19.149], [2.656, 8.36, 19.112], [2.646, 13.885, 19.121], [3.254, 5.254, 20.846], [3.676, 10.184, 21.067], [2.738, 16.612, 20.317], [4.879, 2.95, 20.832], [5.434, 8.132, 20.204], [4.459, 14.512, 21.088], [4.061, 4.114, 19.687], [4.302, 9.322, 19.558], [3.826, 15.429, 19.597], [5.093, 7.652, 23.316], [7.75, 7.655, 23.34], [6.577, 9.989, 23.386], [5.517, 12.353, 23.35], [9.312, 10.025, 23.26], [8.122, 12.374, 23.356], [7.02, 14.729, 23.384], [5.859, 17.063, 23.346], [9.749, 14.697, 23.261], [8.536, 17.071, 23.313], [7.384, 19.412, 23.356], [6.217, 21.816, 23.356], [10.15, 19.436, 23.241], [8.917, 21.802, 23.247], [6.396, 6.863, 25.418], [9.106, 6.848, 25.405], [7.946, 9.211, 25.419], [6.781, 11.576, 25.443], [5.2, 9.209, 25.412], [9.495, 11.568, 25.421], [8.35, 13.936, 25.424], [7.169, 16.305, 25.429], [5.611, 13.935, 25.423], [9.878, 16.279, 25.41], [8.733, 18.651, 25.405], [7.55, 21.01, 25.412], [6.0, 18.656, 25.407], [10.253, 21.0, 25.387], [5.066, 7.651, 27.572], [7.784, 7.651, 27.572], [6.619, 10.01, 27.572], [5.454, 12.368, 27.572], [9.336, 10.01, 27.572], [8.172, 12.368, 27.572], [7.007, 14.727, 27.572], [5.843, 17.086, 27.572], [9.725, 14.727, 27.572], [8.56, 17.086, 27.572], [7.395, 19.445, 27.572], [6.231, 21.804, 27.572], [10.113, 19.445, 27.572], [8.948, 21.804, 27.572], [6.36, 6.865, 29.728], [9.078, 6.865, 29.728], [7.913, 9.223, 29.728], [6.748, 11.582, 29.728], [5.196, 9.223, 29.728], [9.466, 11.582, 29.728], [8.301, 13.941, 29.728], [7.137, 16.3, 29.728], [5.584, 13.941, 29.728], [9.854, 16.3, 29.728], [8.689, 18.658, 29.728], [7.525, 21.017, 29.728], [5.972, 18.658, 29.728], [10.242, 21.017, 29.728]]}, "notes_on_the_results": {"warnings": ["The film wasn't laid on the reconstruction whose surface energy is given, but on a costlier one. On the lower one its height, its structure and any barrier could differ a good deal."], "why_null": "Values of work_of_adhesion_J_per_m2, work_to_part_J_per_m2, work_to_part_before_sides_relax_J_per_m2, work_to_part_by_PET_MAD_J_per_m2, given_back_as_sides_relax_J_per_m2, contact_angle_degrees, electron_barrier_with_HSE06_edges_eV and barrier_range_over_the_middle_atoms_eV that aren't known to be sound are left out."}, "run_times": ["search of a film's placings with PET-MAD (176 atoms): 268 s on 16 vCPUs (AMD EPYC).", "r²SCAN+rVV10 relaxation of a slab, 5 runs (56 to 176 atoms): 63 to 839 s each on 16 vCPUs (AMD EPYC, Intel Xeon).", "r²SCAN+rVV10 levels of a slab (176 atoms): 200 s on 16 vCPUs (Intel Xeon)."]}